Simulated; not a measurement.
{"formula": "MgZn7Se8", "space_group": "F-43m", "property": "point defect", "of": {"defect": "F on Se's site", "site": ["Se", "16e", 0.128, 0.128, 0.128]}, "method": {"name": "r²SCAN supercell at one k-point, searched from several starting structures in PBEsol, corrected for its size, and set against HSE06's band edges, with the energies of the states that are stable or nearly so from a larger supercell of 128 atoms", "program": "VASP 6.6.1, with our DFT code for the band edges and the permittivity, and pydefect 0.10.1 for the correction", "known_error": "Twenty donors' levels were 0.15 eV from measured ones on average, but the seven deeper than 0.1 eV were 0.4 off and the worst 1.4; formation energies were 0.5 eV off for Schottky and Frenkel pairs, nearly all in halides, and a like calculation of neutral oxygen vacancies was 0.8 eV off; those tests had no larger supercell."}, "notes": ["F₂ is taken as no richer than at 1000 K and 1 bar, and all else is at 0 K.", "Only the nearest neighbours are listed, so longer bonds may be left out. An element's sites are numbered in the order in which the structure lists them. HSE06 often makes so wide a gap too narrow, by a few tenths of an eV or, in the widest, by over 2 eV, so levels may lie further from one edge or both than is given, and one just inside the true gap may be missed. The edges' error also passes into the formation energies of charged states, and of those with a shallow or localised carrier.", "The remaining notes are on the crystal's structure and ground state.", "The gap in r²SCAN is typically 20 to 30% too narrow, by our tests."], "structure": {"cell": {"a": 11.402}, "sites": [["Mg", "4a", 0, 0, 0], ["Zn", "4b", 0.5, 0.5, 0.5], ["Zn", "24g", 0, 0.25, 0.25], ["Se", "16e", 0.128, 0.128, 0.128], ["Se", "16e", 0.6251, 0.6251, 0.6251]], "relaxed_in": "r²SCAN", "starting_structure": "an ordered model of a disordered alloy, made by putting other elements into a structure from the Materials Project or the Crystallography Open Database and relaxing it with the learned potential PET-OMat"}, "values": {"host_band_gap_eV": 2.49, "stable_charges": [1, -1], "transition_levels": [{"charges": "+1/-1", "above_valence_band_eV": 2.07, "below_conduction_band_eV": 0.42}], "formation_energy_with_fermi_level_at_valence_band_top_eV": {"+1": 0.33, "-1": 4.46}, "formation_energy_with_fermi_level_in_mid_gap_eV": 1.57, "growth_for_these_energies": {"favours_the_defect": "most", "chemical_potentials_from_elements_at_0_K_eV": {"F": -5.13, "Se": -1.7}, "in_equilibrium_with": ["the phases into which the crystal would decompose, in its place", "elemental Zn", "solid ZnSe from the Materials Project", "solid MgF₂ from the Materials Project"]}}, "ground_state": {"method": "r²SCAN", "program": "our DFT code", "energy_above_hull_meV_per_atom": 9, "magnetic_order": "none"}, "notes_on_the_results": {"notes": ["Charges from +1 to −1 were calculated, in a supercell of 64 atoms whose images lie 11.4 Å apart. There, at one mean-value k-point, away from Γ, VASP relaxed 20 defect structures with PBEsol, and then, with r²SCAN, the best at each charge that the defect held. A relaxation stops, often at its first step in the second functional, once it is predicted to gain under 4 meV more in the first or 8 meV in the second, and that gain is counted. One that runs out of steps may have up to 50 meV left. The size correction (after Kumagai and Oba) uses a static permittivity of 9.1. Each of two sites of Se had its own search through the charges. The numbers here are for the site Se1, on which the defect costs least in r²SCAN, to within 0.05 eV, at a charge of −1.", "Aligned by the mean electrostatic potential, HSE06's valence-band top lies 0.33 eV below r²SCAN's, and its conduction-band bottom 0.20 eV above r²SCAN's, whose gap is 1.96 eV with the supercell's settings. Unless it is said below, a deep level stays put while those edges move, so its depth changes by that edge's shift.", "With r²SCAN, VASP also relaxed the states that are stable or nearly so in a larger supercell, of 128 atoms whose images lie 16.1 Å apart, and corrected them likewise. That changed their energies by +0.03 eV at +1, +0.01 eV at 0 and −0.01 eV at −1. The results include those changes, while the structures and any other state's energy are the first cell's. Counting from the valence-band top, the first cell alone gave (+1/−1) at 2.09 eV.", "The level (+1/−1) takes more than one electron at once (negative U), and there the charge 0 lies 0.40 eV higher by a hydrogen-like estimate.", "At a charge of +1, it has 1 Mg at 1.88 Å and 1 Zn at 2.06 Å, where Se had 3 Zn at 2.45 Å and 1 Mg at 2.53 Å (of which 2 Zn are now 3.35 to 3.38 Å away), and lies 0.6 Å off the site. At a charge of −1, it has 1 Mg at 1.86 Å and 1 Zn at 1.98 Å, where Se had 3 Zn at 2.45 Å and 1 Mg at 2.53 Å (of which 2 Zn are now 2.91 to 3.07 Å away), and lies 1.3 Å off the site, and one Zn atom has moved 0.9 Å towards the defect's site.", "These energies put the crystal 9 meV per atom above its competing phases of other formulas, which is within the functional's error, so it is taken as level with them, which narrows the chemical potentials' range or fixes them.", "The levels on the other site are only for information, and are from r²SCAN's energies in the first supercell, counted from HSE06's valence-band top. On Se2 it costs 0.69 eV more in mid-gap, and has (+1/−1) at 2.08 eV."]}, "run_times": {"this_property": ["Our DFT code, r²SCAN single point (16 atoms, 3×3×3 k-mesh): 11 s on 4 vCPUs (AMD EPYC).", "Our DFT code, HSE06 single point with band energies (16 atoms, 3×3×3 k-mesh, bands at 1 k-point): 47 s on 16 vCPUs (AMD EPYC).", "Our DFT code, r²SCAN single point with band energies (16 atoms, 4×4×4 k-mesh, bands at 4 k-points): 15 s on 4 vCPUs (AMD EPYC).", "Our DFT code, r²SCAN DFPT Γ-point phonons, permittivity and Born charges with their ground state (16 atoms, 4×4×4 k-mesh, further k-points of its own for the field's response): 81 s on 16 vCPUs (AMD EPYC).", "pydefect, finite-size charge corrections, 20 runs: 2 to 4 s each on 4 vCPUs (AMD EPYC), summing to 46 s.", "Its runs, timed or not, include those on the perfect crystal, and any on an element, but not those behind its hull of competing phases."]}}